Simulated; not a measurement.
{"formula": "Ni3Cu", "space_group": "P4/mmm", "property": "shifts of the vibrations at Γ with pressure", "method": {"name": "harmonic modes at Γ, from force constants by displacements in r²SCAN, in cells with 2% less and more volume, with the shape and atoms relaxed, in the same magnetic order", "program": "The DFT code, with our own scripts for the modes and their slopes", "known_error": "In our only test on a metal, Sb, the slope was nearly twice the measured one, while in 14 insulators without moments, half of 62 measured slopes, all under 10 cm⁻¹ per GPa, were met within 0.4."}, "notes": ["A Grüneisen parameter is −d ln ν/d ln V, and a slope is that times the frequency over the bulk modulus, both at zero pressure and 0 K.", "In our tests, two codes' Grüneisen parameters differed by up to 0.15 for lines above 170 cm⁻¹, and mostly by up to 0.4 for those from 90 to 150, and none under 90 was compared. For a line near 90 cm⁻¹ that pressure softens fast, they were −5.9 and −4.4.", "In our tests on 20 non-magnetic metals in r²SCAN, 1.5 times the k-points along each axis changed the highest line's Grüneisen parameter by 3% or less in 18, and by 10 and 14% in the other two.", "The k-points can move a metal's low modes far: in our tests a denser mesh raised one by half in one metal, and made a large imaginary one real in another.", "The remaining notes are on the crystal's structure and ground state.", "r²SCAN can give a metal moments that are too large, or that the real one lacks, and can choose the wrong order."], "caution": "Some of these results are doubtful; see the notes after them.", "structure": {"cell": {"a": 2.475, "c": 7.004}, "sites": [["Ni", "1a", 0, 0, 0], ["Ni", "2h", 0.5, 0.5, 0.2427], ["Cu", "1b", 0, 0, 0.5]], "relaxed_in": "r²SCAN", "starting_structure": "a calculated one from the Alexandria database"}, "values": {"highest_mode_slope_cm-1_per_GPa": 3.0, "highest_mode_gruneisen_parameter": 2.08, "least_gruneisen_parameter_of_modes_from_50_cm-1": 1.77, "modes": [{"frequency_cm-1": 149, "symmetry": "Eu", "allowed_in": "infrared", "gruneisen_parameter": 2.0, "slope_cm-1_per_GPa": 1.4, "kinetic_energy_and_motion": "Cu 65%, Ni 35%"}, {"frequency_cm-1": 155, "symmetry": "Eg", "allowed_in": "Raman", "gruneisen_parameter": 1.8, "slope_cm-1_per_GPa": 1.4, "kinetic_energy_and_motion": "Ni 100%"}, {"frequency_cm-1": 217, "symmetry": "A2u", "allowed_in": "infrared", "gruneisen_parameter": 2.23, "slope_cm-1_per_GPa": 2.4, "kinetic_energy_and_motion": "Cu 63%, Ni 37%"}, {"frequency_cm-1": 218, "symmetry": "Eu", "allowed_in": "infrared", "gruneisen_parameter": 1.77, "slope_cm-1_per_GPa": 1.9, "kinetic_energy_and_motion": "Ni 91%"}, {"frequency_cm-1": 224, "symmetry": "A1g", "allowed_in": "Raman", "gruneisen_parameter": 2.03, "slope_cm-1_per_GPa": 2.2, "kinetic_energy_and_motion": "Ni 100%"}, {"frequency_cm-1": 297, "symmetry": "A2u", "allowed_in": "infrared", "gruneisen_parameter": 2.08, "slope_cm-1_per_GPa": 3.0, "kinetic_energy_and_motion": "Ni 89%"}], "bulk_modulus_GPa": 203, "percent_change_of_axes_for_1_percent_of_volume": {"a": 0.32, "c": 0.35}}, "ground_state": {"method": "r²SCAN", "program": "dft", "energy_above_hull_meV_per_atom": 32, "magnetic_order": "antiferromagnetic", "kind_of_order_is_decided_in_this_method": false}, "notes_on_the_results": {"notes": ["If it's really a metal, free electrons largely hide the infrared lines.", "A separate calculation of its harmonic spectrum, by frozen waves, found no imaginary mode at its own wavevectors.", "The remaining notes are on the crystal's structure and ground state.", "Another structure of this formula, one from Alexandria in space group R-3m, lies 6 meV per atom below the crystal.", "The magnetic order is undecided, since the lowest states are too close to rank with confidence."]}, "run_times": {"this_property": ["r²SCAN relaxation in a fixed cell, 7 runs (8 atoms, 1,024 k-points, spin-polarised): from 13 s (1 step) to 38 s (3 steps) on 16 vCPUs, summing to 2.3 min.", "r²SCAN finite-difference Γ-point phonons with their ground state, 3 runs (8 atoms, 1,024 k-points, spin-polarised): 7.7 to 9.0 min each on 16 vCPUs (AMD EPYC), summing to 25 min.", "Together these used 7.3 vCPU-hours."]}}